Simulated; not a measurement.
{"formula": "Li3Hg", "space_group": "Fm-3m", "property": "phonon-limited electrical resistivity", "method": {"name": "Harmonic phonons and their coupling to the electrons by linear response in r²SCAN, without spin–orbit coupling, and then the Boltzmann equation, whose result our own script scales to the converged plasma energy", "program": "dft", "known_error": "In our tests it gave 0.35 to 1.6 times the measured resistivities of 37 compounds, and typically 0.85 times."}, "notes": ["The mesh of phonons stands for a supercell 14 Å wide. The electrons' smearing of 0.4 eV, with which the phonons were calculated, can hide a weak charge-density wave. For the sums over the Fermi surface, the phonons and their coupling were interpolated onto a much denser mesh.", "The wire is a square one along an edge of the cubic cell, whose walls scatter every electron diffusely. Wires in other directions may differ: in our two tests on cubic metals, they gave up to 7% more in NiAl, and about twice as much in ReO₃.", "Spin–orbit coupling is left out, which may matter with Hg.", "In our tests on 20 superconductors, λ in r²SCAN was typically 1.5 times the value inferred from experiment."], "caution": "Some of these results are doubtful; see the notes after them.", "structure": {"cell": {"a": 6.504}, "sites": [["Li", "4a", 0, 0, 0], ["Li", "8c", 0.25, 0.25, 0.25], ["Hg", "4b", 0.5, 0.5, 0.5]], "relaxed_in": "r²SCAN", "starting_structure": "a measured one from the Crystallography Open Database"}, "values": {"resistivity_300K_microohm_cm": 21, "resistivity_rise_300K_percent_per_K": 0.36, "resistivity_77K_microohm_cm": 4.0, "resistivity_of_8nm_wire_along_best_of_three_axes_300K_microohm_cm": 32, "current_weighted_mean_free_path_300K_nm": 5.2, "drude_lifetime_300K_fs": 5.1, "electronic_thermal_conductivity_by_wiedemann_franz_300K_W_per_m_K": 36, "plasma_energy_eV": 6.8, "root_mean_square_fermi_speed_1e6_m_per_s": 0.88, "states_of_both_spins_at_fermi_level_per_eV_per_atom": 0.39, "electron_phonon_coupling_lambda": 0.82, "transport_electron_phonon_coupling": 0.85, "phonon_energy_below_which_half_of_the_transport_coupling_lies_meV": 5.2, "phonon_energy_below_which_half_of_the_resistivity_at_77K_lies_meV": 4.6}, "ground_state": {"method": "r²SCAN", "program": "dft", "energy_above_hull_meV_per_atom": 0, "magnetic_order": "none"}, "notes_on_the_results": {"notes": ["In μΩ cm, the resistivity is 1207 times the transport coupling, λ_tr, over the square of the plasma energy in eV, times 0.96 for how fully 300 K excites the phonons, and times 0.97 for the rest: the current favours the states that scatter least, and the bands change within kT of the Fermi level. The rise with temperature and the value at 77 K are by Ziman's formula, which at 77 K lay 10 to 80% above the full Boltzmann equation in our tests.", "The mean free path isn't scaled to the converged plasma energy, and its convergence with the mesh for the Fermi surface wasn't checked. With an eighth of the points on the mesh for the Fermi surface, the resistivity comes out within 1%, and the wire's differs by under 1%. The full mesh's density of states is within 3% of the converged one. The phonons' own mesh wasn't refined. The phonons were calculated directly at none of the wavevectors that would double the primitive cell, so an instability there could be missed."]}, "run_times": {"this_property": ["r²SCAN single point (4 atoms, 5×5×5 k-mesh): 5 s on 4 vCPUs (AMD EPYC).", "r²SCAN relaxation, 2 runs (4 atoms, 4 steps): 8 s (8×8×8 k-mesh) and 13 s (15×15×15 k-mesh) on 4 vCPUs (AMD EPYC).", "r²SCAN DFPT electron–phonon coupling with its ground state, Boltzmann resistivity and Eliashberg equations (4 atoms, 9×9×9 k-mesh, 3×3×3 q-mesh, 26×26×26 fine k- and q-mesh): 2.5 min on 16 vCPUs (AMD EPYC).", "Together these used 42 vCPU-minutes."]}}